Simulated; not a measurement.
{"formula": "Sr2MgAsP", "space_group": "Cmc2_1", "property": "orbital make-up of the electronic states", "method": {"name": "r²SCAN+rVV10, with Löwdin's projections of the states", "program": "our DFT code", "known_error": "In our tests on 61 crystals, our DFT code and VASP agreed within 0.05 eV on a centre and 1 point on a share nine times in ten, but another choice of orbitals often changes a share by 10 to 60% of itself, and typically moves a centre by 0.1 eV, or by 0.3 for an early metal's d and 0.7 for a metal's p."}, "notes": ["Our DFT code projects the states on free atoms' orbitals, made orthogonal by Löwdin's method, and our own script averages over energy, so counts and shares are approximate.", "A shell's centre is the mean energy of the middle 80% of its filled states, over all its element's atoms, and its marks are the means around their 10% and 90% points. Its count includes its share of the bonds, so a formally empty shell has one too.", "Energies are from the valence-band top, and states are counted down to −17 eV. A shell may have gaps between its marks, so its centre is a mean and needn't be a level. Weight in a distant band can pull a mark far out, and the centre too.", "The shares of the highest filled and the lowest empty state are means over any states that are degenerate with them. Those within 0.3 eV can differ, since a flatter band nearby can outweigh that state.", "The rest of the states lies in shells that aren't named, such as most elements' outer s, or in no orbital, as between the atoms. Most metals' empty p shells aren't projected on, so their neighbours' counts and shares take in part of that weight.", "The empty d shell of Sr is projected on for the shares, and not for the counts.", "The d shell of Sr is wide enough to take in part of the neighbours' states, so its weight in the filled states can be too high.", "The remaining notes are on the crystal's structure and ground state.", "The gap in r²SCAN+rVV10 is typically 20 to 30% too narrow, by our tests."], "values": {"filled_shells": {"As 4s": {"electrons_per_atom": 1.8, "centre_eV": -9.53, "lower_mark_eV": -9.8, "upper_mark_eV": -8.5}, "As 4p": {"electrons_per_atom": 5.0, "centre_eV": -1.32, "lower_mark_eV": -2.7, "upper_mark_eV": -0.6}, "P 3p": {"electrons_per_atom": 5.0, "centre_eV": -1.28, "lower_mark_eV": -2.7, "upper_mark_eV": -0.5}}, "shares_within_0.3_eV_of_the_valence_band_top_percent": {"P 3p": 55, "As 4p": 30, "Sr 4d": 12, "the rest": 3}, "shares_within_0.3_eV_of_the_conduction_band_bottom_percent": {"Sr 4d": 83, "P 3p": 2, "As 4p": 2, "As 4s": 1, "the rest": 12}, "shares_of_the_highest_filled_state_percent": {"P 3p": 64, "As 4p": 25, "Sr 4d": 9, "the rest": 2}, "shares_of_the_lowest_empty_state_percent": {"Sr 4d": 86, "As 4p": 1, "P 3p": 1, "As 4s": 1, "the rest": 12}}, "structure": {"cell": {"a": 4.393, "b": 16.677, "c": 7.501}, "sites": [["Sr", "4a", 0, 0.0354, 0], ["Sr", "4a", 0, 0.2008, 0.3241], ["Mg", "4a", 0, 0.4062, 0.1461], ["As", "4a", 0, 0.1717, 0.7322], ["P", "4a", 0, 0.4426, 0.7973]], "relaxed_in": "r²SCAN+rVV10", "starting_structure": "a calculated one from the Open Quantum Materials Database"}, "ground_state": {"method": "r²SCAN+rVV10", "program": "our DFT code", "energy_above_hull_meV_per_atom": 10, "magnetic_order": "none"}, "notes_on_the_results": {"notes": ["The remaining notes are on the crystal's structure and ground state.", "The crystal lies 10 meV per atom above another structure of this formula, one from OQMD in space group Cmc2_1 too but with its atoms arranged differently."]}, "run_times": {"this_property": ["Our DFT code, r²SCAN+rVV10 single point with density of states, 2 runs (10 atoms, 144 k-points, 1,352-point k-mesh for the density of states): 56 to 58 s each on 16 vCPUs (AMD EPYC).", "Of these, the runs added for the analysis of the shells (methods run: r²SCAN+rVV10) used 15 vCPU-minutes.", "Of these, the runs added for the analysis of the band edges (methods run: r²SCAN+rVV10) used 15 vCPU-minutes.", "A calculation may also rest on runs that weren't added for it."]}}